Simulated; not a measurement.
{"formula": "Eu2PBr", "space_group": "R-3m", "property": "Mössbauer parameters", "of": {"nucleus": "151Eu"}, "method": {"name": "r²SCAN+rVV10", "program": "dft", "known_error": "In our tests its isomer shifts missed 26 measured ones by 1.3 mm/s on average, of a range of 14."}, "notes": ["The parameters are for atoms at rest. Velocities are for the γ ray of 21.54 keV. The coupling is eQVzz, for the ground level's tabulated quadrupole moment Q of +903 mb (Stone, IAEA, INDC(NDS)-0833, 2021).", "The isomer shift is against EuF₃, from the density at the nucleus by a straight line that is fitted to the measured shifts of 26 sites. It spreads the shifts of Eu(II) about half as widely again as they are measured. For Eu(III) it has held only in oxides and a fluoride. Beside Cl and Br, r²SCAN left that ion partly divalent, and its shift 4 mm/s too low. We haven't compared this nucleus's calculated couplings with measured ones.", "Spin–orbit coupling is left out, which can move the gradients at and beside Eu. In our tests it moved some heavy elements' by next to nothing, and Bi's in Bi₂Se₃ by over half.", "The gradients are those of the magnetic state, whose order, uneven filling of the orbitals or slight distortion can give a site a gradient or an asymmetry that the structure's symmetry forbids.", "In a metal, Eu that is really trivalent or of intermediate valence can come out too nearly divalent, with a shift that is several mm/s too low.", "The remaining notes are on the crystal's structure and ground state.", "r²SCAN can make the volume of a compound of divalent Eu 5% too small."], "caution": "The crystal's structure or ground state is in some doubt; see the notes after the results.", "values": {"sites": {"Eu": {"isomer_shift_mm_per_s": -10.0, "quadrupole_coupling_mm_per_s": 7.17, "Vzz_1e21_V_per_m2": 5.7, "asymmetry": 0, "Vzz_axis": "along c"}}}, "structure": {"cell": {"a": 4.286, "c": 21.364}, "sites": [["Eu", "6c", 0, 0, 0.2614], ["P", "3a", 0, 0, 0], ["Br", "3b", 0, 0, 0.5]], "relaxed_in": "r²SCAN+rVV10", "starting_structure": "a measured one from the Crystallography Open Database"}, "ground_state": {"method": "r²SCAN+rVV10", "program": "dft", "energy_above_hull_meV_per_atom": 0, "magnetic_order": "ferromagnetic"}, "notes_on_the_results": {"notes": ["No hyperfine field is given, since in our tests at Eu and Gd its contact part was 3 to 8 times the whole measured field.", "The remaining notes are on the crystal's structure and ground state.", "Its volume ends 7% smaller than in the measured structure from which it began, which is beyond the usual error.", "r²SCAN puts europium's filled 4f states too high, which often closes a gap, and then makes its magnetic order unreliable. In that functional the crystal's electrons nearly fill whole bands, so the real one may well be a semiconductor.", "r²SCAN+rVV10 can choose the wrong magnetic order in a metal."]}, "run_times": {"this_property": ["r²SCAN+rVV10 single point with electric field gradients, 2 runs (4 atoms, spin-polarised): 44 s (4,000 k-points) and 78 s (8,788 k-points) on 16 vCPUs (AMD EPYC)."]}}